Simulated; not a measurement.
{"formula": "ZnS", "space_group": "P3m1", "property": "Seebeck coefficient against doping and temperature", "of": {"carriers": "holes"}, "method": {"name": "Boltzmann equation at a constant relaxation time, on HSE06's bands with spin–orbit coupling, as our own script fitted them to its levels and r²SCAN's", "program": "The DFT code and BoltzTraP2 26.3.1", "known_error": "In our only tests with gaps over 1 eV in r²SCAN, on three oxides and TiCoSb, whose gaps reach 2.2 eV, it fell short of all 14 measured coefficients, typically by a third. Our checks add no k-points between the lines that a note describes, so a value can occasionally be off by several times what they show, above all where many bands cross near an edge, as in a supercell."}, "notes": ["Each mass is that of one parabolic band with as many holes and the same conductivity or Seebeck coefficient.", "The values without an axis are for grains of all orientations side by side.", "While one sign of carrier conducts, the coefficient depends on how the relaxation time changes with energy, and not on its length. The second set of values has scattering in proportion to the density of states, which in doped crystals missed measurements by more, nearly always falling short, and sometimes had the wrong sign.", "Doping only moves the Fermi level in the static crystal's bands, which is crude at 10²¹ per cm³. Phonon drag and polarons are left out, and whether the crystal can be so doped or so heated isn't calculated.", "The remaining notes are on the crystal's structure and ground state.", "The gap in r²SCAN is typically 20 to 30% too narrow, by our tests."], "caution": "Some of these results are doubtful; see the notes after them.", "values": {"net_doping_per_cm3": [1e+18, 1e+19, 1e+20, 1e+21], "seebeck_coefficient_microvolt_per_K": {"300 K": [541, 346, 171, 63], "600 K": [657, 460, 269, 112], "900 K": [720, 522, 327, 150]}, "seebeck_coefficient_with_scattering_by_density_of_states_microvolt_per_K": {"300 K": [462, 269, 106, 42], "600 K": [579, 382, 198, 74], "900 K": [648, 450, 259, 103]}, "seebeck_coefficient_by_axis_microvolt_per_K": {"a": {"300 K": [543, 348, 172, 62], "600 K": [658, 461, 270, 113], "900 K": [722, 524, 329, 153]}, "c": {"300 K": [535, 339, null, null], "600 K": [null, null, null, null], "900 K": [null, null, null, null]}}, "conductivity_over_relaxation_time_1e18_per_ohm_m_s": {"300 K": [0.023, 0.23, 2.2, 20], "600 K": [0.021, 0.21, 2.1, 20], "900 K": [0.02, 0.2, 2.0, 19]}, "conductivity_over_relaxation_time_by_axis_1e18_per_ohm_m_s": {"a": {"300 K": [0.027, 0.27, 2.6, 23], "600 K": [0.025, 0.25, 2.5, 23], "900 K": [0.024, 0.24, 2.4, 23]}, "c": {"300 K": [0.016, 0.16, null, null], "600 K": [null, null, null, null], "900 K": [null, null, null, null]}}, "fermi_level_below_the_valence_band_top_eV": {"300 K": [-0.09, -0.03, 0.05, 0.2], "600 K": [-0.25, -0.13, 0.0, 0.19], "900 K": [-0.44, -0.26, -0.07, 0.17]}, "conductivity_mass_in_electron_masses": {"300 K": [1.2, 1.2, 1.3, 1.4], "600 K": [1.3, 1.3, 1.3, 1.4], "900 K": [1.4, 1.4, 1.4, 1.5]}, "seebeck_mass_in_electron_masses": {"300 K": [1.4, 1.5, 1.6, 2.2], "600 K": [1.8, 1.8, 1.8, 2.1], "900 K": [1.9, 1.9, 1.9, 2.0]}, "highest_power_factor_over_relaxation_time_1e10_W_per_m_K2_s": {"300 K": 8.1, "600 K": 25, "900 K": 44}, "doping_at_that_power_factor_per_cm3": {"300 K": 8e+20, "600 K": 9e+20, "900 K": 1e+21}, "seebeck_coefficient_at_that_power_factor_microvolt_per_K": {"300 K": 73, "600 K": 121, "900 K": 150}, "with_a_coefficient_of_at_least_100_microvolt_per_K": {"highest_power_factor_over_relaxation_time_1e10_W_per_m_K2_s": {"300 K": 7.8}, "doping_at_that_power_factor_per_cm3": {"300 K": 4e+20}, "seebeck_coefficient_at_that_power_factor_microvolt_per_K": {"300 K": 101}}, "gap_of_these_bands_eV": 3.38}, "structure": {"cell": {"a": 3.809, "c": 24.933}, "sites": [["Zn", "1a", 0, 0, 0], ["Zn", "1a", 0, 0, 0.2502], ["Zn", "1a", 0, 0, 0.5004], ["Zn", "1b", "1/3", "2/3", 0.125], ["Zn", "1b", "1/3", "2/3", 0.3754], ["Zn", "1b", "1/3", "2/3", 0.7502], ["Zn", "1c", "2/3", "1/3", 0.6252], ["Zn", "1c", "2/3", "1/3", 0.8752], ["S", "1a", 0, 0, 0.0936], ["S", "1a", 0, 0, 0.3439], ["S", "1a", 0, 0, 0.594], ["S", "1b", "1/3", "2/3", 0.2187], ["S", "1b", "1/3", "2/3", 0.4691], ["S", "1b", "1/3", "2/3", 0.8439], ["S", "1c", "2/3", "1/3", 0.7188], ["S", "1c", "2/3", "1/3", 0.9688]], "relaxed_in": "r²SCAN", "starting_structure": "a calculated one from the Materials Project"}, "ground_state": {"method": "r²SCAN", "program": "dft", "energy_above_hull_meV_per_atom": 0, "magnetic_order": "none"}, "notes_on_the_results": {"notes": ["The bands are r²SCAN's, corrected by a fit to HSE06's own levels at 35 k-points. Near the edges the fit misses a point that is left out of it by about 2 meV, on average.", "The bands have a gap of 3.38 eV, against a gap of 2.72 eV in r²SCAN with spin–orbit coupling.", "The sums count the calculated bands' states within 1.2 eV of the band edges, with BoltzTraP2's limit on the Fermi function's argument (fd._FD_XMAX) set to 60. For the second set, our script finds the mean squared velocity at each energy in bins of 0.005 meV, on up to eight randomly shifted k-meshes.", "BoltzTraP2 interpolated the bands from 247 k-points that symmetry leaves distinct, and misses further points near the edges by about 2 meV. The crystal's lattice planes lie up to 24.9 Å apart, so each k-point near a band edge was put on a line of 16 across the zone, at right angles to those planes. As a check, the sums were repeated with lines of half as many, and with a Fourier series that is smoother from one line to the next, each time with other random shifts. That changes the given tables of Seebeck coefficients and conductivities by 5% or less, with a coefficient's size taken as at least 86 μV/K and at most 500. Any that it changes by over 5%, or doesn't give, is null, as is an axis's coefficient wherever its conductivity is. So is any mass or power factor that rests on one, or itself changes by over 10%, or whose best doping isn't settled.", "The highest power factor is sought among the dopings of 10¹⁷ to 10²¹ per cm³ that give the coefficient the carriers' own sign, and leave the Fermi level within 0.5 eV of the gap. At 900 K it is still rising at one of those limits. At 300 K its coefficient is under 100 μV/K in size, so the carriers' own conduction of heat would leave a poor thermoelectric."]}, "run_times": {"this_property": ["r²SCAN+SOC single point with band energies, 7 runs (16 atoms, 36 k-points): from 14 s (bands at 5 k-points) to 2.4 min (bands at 71 k-points) on 16 vCPUs, summing to 8.3 min.", "Gaussian-process model of a hybrid's correction to the bands, 3 runs: 1 to 2 s each on 4 vCPUs (AMD EPYC), summing to 4 s.", "HSE06+SOC single point with band energies, 4 runs (16 atoms, 25 k-points, light settings): from 2.6 min (bands at 6 k-points) to 3.1 min (bands at 9 k-points) on 32 vCPUs (AMD EPYC), summing to 12 min.", "BoltzTraP2, band interpolation and Boltzmann transport, 3 runs (16 atoms, 48 bands): from 34 s (131 irreducible k-points) to 1.9 min (247 irreducible k-points) on 4 vCPUs (AMD EPYC), summing to 4.3 min.", "Together these used 8.7 vCPU-hours."]}}